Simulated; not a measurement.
{"formula": "SrV2O(PO4)2", "space_group": "Pnma", "property": "surface energy and band edges", "of": {"face": "(1 0 0)", "termination": "Sr, with O at 0.21 Å, half a plane of O at 0.45 Å and P at 1.29 Å beneath it as cut"}, "method": {"name": "r²SCAN+U (U = 1 eV on V) on a slab", "program": "dft", "known_error": "Magnets with a gap are untested, and on ten faces of other crystals ionisation energies were on average 0.8 eV too low in r²SCAN and 0.4 eV off in HSE06, and up to 1.7 and 1.1 too low. No slab in those tests had a U."}, "notes": ["The slab was started in the crystal's magnetic order, and no other was tried at the face.", "The band edges are the crystal's own, and leave out the face's states in the gap.", "The moments are sizes, for each element's outermost atoms, however deep those lie. Each is within a sphere whose radius is about 0.4 of its atom's shortest bond, so a change in that bond at the face changes the value by that alone.", "The cut isn't flat, but goes round some atoms.", "The cut breaks 12.1 Sr–O (2.44 to 2.98 Å) and 8.1 V–O (2.13 to 2.19 Å) bonds per nm², for the two new faces together.", "The slab is bare and stoichiometric. A learned potential (PET-OMat) chose its cut and starting positions, from which r²SCAN+U relaxed it, with its middle held. A reconstruction may have been missed.", "The remaining notes are on the crystal's structure and ground state.", "In our tests on oxides, the gap in r²SCAN with a U missed measured ones by 0.5 eV on average, and was about as often too wide as too narrow.", "r²SCAN+U can choose the wrong magnetic order, or give one to a crystal that really has none."], "caution": "Some of these results are doubtful; see the notes after them.", "values": {"surface_energy_J_per_m2": 1.43, "ionisation_energy_eV": 2.86, "electron_affinity_eV": 1.93, "gap_at_face_eV": 0.37, "empty_surface_states_below_conduction_bottom_eV": 0.56, "tensile_surface_stress_averaged_over_directions_N_per_m": 1.3, "outer_atoms_move_out_from_slab_middle_A": {"Sr": -0.22}, "moment_within_spheres_of_topmost_atoms_μB": {"V": 1.37}, "their_moment_within_spheres_in_the_crystal_μB": {"V": 1.5}}, "structure": {"cell": {"a": 14.227, "b": 6.569, "c": 7.538}, "sites": [["Sr", "4c", 0.2189, 0.25, 0.1227], ["V", "4a", 0, 0, 0], ["V", "4c", 0.1169, 0.25, 0.6551], ["P", "4c", 0.3099, 0.25, 0.6111], ["P", "4c", 0.4386, 0.25, 0.1461], ["O", "4c", 0.0126, 0.25, 0.4975], ["O", "4c", 0.0551, 0.25, 0.8759], ["O", "4c", 0.2339, 0.25, 0.4656], ["O", "4c", 0.2508, 0.25, 0.7822], ["O", "4c", 0.4902, 0.25, 0.3283], ["O", "8d", 0.1262, 0.5638, 0.6393], ["O", "8d", 0.1264, 0.5611, 0.1014]], "relaxed_in": "r²SCAN+U (U = 1 eV on V)", "starting_structure": "a measured one from the Crystallography Open Database", "slab": {"atoms": 112, "thickness_A": 28.5, "surface_cell": {"a": 6.57, "b": 7.54, "gamma": 90.0}}}, "ground_state": {"method": "r²SCAN+U", "program": "dft", "energy_above_hull_meV_per_atom": 0, "magnetic_order": "ferromagnetic", "kind_of_order_is_decided_in_this_method": false}, "notes_on_the_results": {"notes": ["Those differ slightly, which adds to the error of any difference between the runs, and can by itself fail a check.", "A calculation of the band edges in HSE06 failed.", "The surface stress isn't converged with thickness: a thinner slab gives 1.7 N/m.", "In the slab's middle, the orbitals that have a U started from the crystal's own filling. Near its faces they went on from a thinner slab's, which had started from that too. The free atoms were slightly shaken. Some or all of the outer V ions ended in another filling than the crystal's. The outer ions' other fillings weren't searched, and one may lie lower.", "Another cut of this face, which the learned potential puts about as low or lower, wasn't calculated to the end or failed a check.", "The remaining notes are on the crystal's structure and ground state.", "The magnetic order is undecided, since the lowest states are too close to rank with confidence."]}, "run_times": {"this_property": ["The learned potential PET-OMat, first guess at the structure, which DFT may not use (56 atoms): 19 s on 4 vCPUs (AMD EPYC).", "The learned potential PET-OMat, screening and relaxations of candidate slabs, 5 runs: from 14 s (at most 96 atoms) to 31 min (at most 200 atoms, 12 faces) on 16 vCPUs (AMD EPYC), summing to 47 min.", "r²SCAN+U relaxation in a fixed cell, 8 runs (spin-polarised): from 4.1 min (56 atoms, 50 k-points, 7 steps) to 24 min (112 atoms, 8 k-points, cell with vacuum, 13 steps) on 16 vCPUs, summing to 1.7 h.", "r²SCAN+U single point, 12 runs (spin-polarised): from 46 s (56 atoms, 60 k-points) to 7.2 min (168 atoms, 10 k-points, cell with vacuum) on 16 vCPUs, summing to 35 min.", "r²SCAN+U single point, 3 runs (168 atoms, spin-polarised, cell with vacuum): from 18 min (10 k-points) to 90 min (36 k-points) on 32 vCPUs, summing to 2.2 h.", "r²SCAN+U single point with band energies, 4 runs (spin-polarised): from 20 s (56 atoms, 18 k-points, bands at 1 k-point) to 16 min (168 atoms, 10 k-points, bands at 17 k-points, cell with vacuum) on 16 vCPUs, summing to 32 min.", "HSE06 single point (56 atoms, 18 k-points, spin-polarised): 92 s on 32 vCPUs (AMD EPYC).", "HSE06 single point, with its SCF unconverged (112 atoms, 6 k-points, spin-polarised, cell with vacuum): 36 min on 32 vCPUs (Intel Xeon).", "HSE06 single point (112 atoms, 6 k-points, spin-polarised, cell with vacuum): 6.2 h on 32 vCPUs (Intel Xeon).", "r²SCAN+U single point, with its SCF unconverged, 2 runs (112 atoms, spin-polarised, cell with vacuum): 2.9 h (20 k-points) and 5.4 h (72 k-points) on 32 vCPUs.", "r²SCAN+U single point, out of memory, 2 runs (112 atoms, spin-polarised, cell with vacuum): 8 s (20 k-points) and 63 s (72 k-points) on 32 vCPUs.", "r²SCAN+U single point, 2 runs (112 atoms, spin-polarised, cell with vacuum): 92 min (20 k-points) and 2.0 h (72 k-points) on 32 vCPUs.", "HSE06 single point, unfinished (56 atoms, 9 k-points, spin-polarised, cell with vacuum): 20 h on 16 vCPUs (Intel Xeon).", "Together these used 1046 vCPU-hours.", "These runs were for 5 cuts of its faces together."]}}